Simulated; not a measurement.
{"formula": "RbTlThBr6", "space_group": "P-31c", "property": "refractive index and optical absorption", "method": {"name": "r²SCAN+rVV10 by independent particles, moved to HSE06's gap, without excitons, local fields, phonons or spin–orbit coupling", "program": "dft", "known_error": "In our tests on 54 crystals with direct gaps over 1.2 eV, it missed the refractive index measured below the gap by 3% on average, while Abbe numbers were about a quarter too high, and absorption near the edge was often only half the measured."}, "notes": ["If p, d or f levels of Tl form a band edge, spin–orbit coupling mixes them, which can brighten a weak or forbidden transition, though not one that parity forbids, and can shrink the spread between polarisations.", "The onsets share the error of HSE06's gap. In our tests on ten halides of Tl or Pb, HSE06 without spin–orbit coupling missed the measured gap by 0.3 eV on average, either way.", "In our tests on five halides of Tl or Pb, HSE06's gap with the coupling was 0.4 to 1.0 eV narrower than the measured one.", "The remaining notes are on the crystal's structure and ground state.", "Without spin–orbit coupling, the gap in r²SCAN+rVV10 of a halide of Tl or Pb is typically about 10% too narrow.", "With spin–orbit coupling a gap in r²SCAN+rVV10 is usually too narrow, so it needn't be nearer the real one than the gap without."], "caution": "Some of these results are doubtful; see the notes after them.", "values": {"refractive_index_at_long_wavelengths": 1.82, "electronic_permittivity": 3.33, "refractive_index_at_589_nm": 1.87, "refractive_index_at_589_nm_by_polarisation": {"across c": 1.89, "along c": 1.85}, "birefringence_at_long_wavelengths": 0.039, "birefringence_at_589_nm": 0.043, "abbe_number": 23, "onset_of_direct_absorption_at_1_per_μm_eV": 4.63, "onset_above_band_gap_eV": 0.11, "onset_of_direct_absorption_at_10_per_μm_eV": 4.96, "direct_absorption_at_589_nm_per_μm": 0, "efficiency_of_an_ideal_solar_cell_0.5_μm_thick_by_direct_absorption_percent": 0.0}, "structure": {"cell": {"a": 8.256, "c": 12.352}, "sites": [["Rb", "2c", "1/3", "2/3", 0.25], ["Tl", "2b", 0, 0, 0], ["Th", "2d", "2/3", "1/3", 0.25], ["Br", "12i", 0.0521, 0.3807, 0.6194]], "relaxed_in": "r²SCAN+rVV10", "starting_structure": "a calculated one from the Alexandria database"}, "ground_state": {"method": "r²SCAN+rVV10", "program": "dft", "energy_above_hull_meV_per_atom": 67, "magnetic_order": "none"}, "notes_on_the_results": {"notes": ["Every transition is moved up by 0.64 eV, which makes the least direct gap 4.53 eV, as in HSE06. That is also its band gap, to within 0.02 eV.", "The transition across r²SCAN+rVV10's least direct gap, at Γ, is weak: its Kane energy 2|p|²/m is 0.64 eV, as a mean over polarisations (0.00 across c and 1.9 along c). The first transition at that point whose mean Kane energy is 1 eV or more lies 0.61 eV higher.", "Some polarisation reaches 1 per μm at 4.54 eV, and at 4.87 eV all of them do, a spread of 0.32 eV. By axis, it is first reached at 4.87 eV across c and 4.54 eV along c.", "Up to 12 eV, the mean ε₂, smoothed by 0.1 eV, has peaks of 5.3 at 6.4 eV and 4.3 at 9.6 eV.", "Spin–orbit coupling, which is left out, narrows the least direct gap by 0.19 eV, and may move the onsets by as much."]}, "run_times": {"this_property": ["HSE06 single point with band energies (18 atoms, 12 k-points, bands at 3 k-points): 20 s on 16 vCPUs (AMD EPYC).", "r²SCAN+rVV10 single point with independent-particle optics (18 atoms, 24 k-points, 221 bands, k·p interpolation between the k-points): 66 s on 4 vCPUs (AMD EPYC).", "r²SCAN+rVV10 single point with independent-particle optics (18 atoms, 24 k-points, 1 k-point for the optics, 79 empty bands): 30 s on 4 vCPUs (AMD EPYC).", "Together these used 12 vCPU-minutes."]}}